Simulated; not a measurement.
{"formula": "YScRh2", "space_group": "P4/mmm", "property": "Bader charges", "method": {"name": "r²SCAN, with Bader's analysis of the density", "program": "our DFT code", "known_error": "In our tests on over 100 crystals, our DFT code's and VASP's mean charges of an element differed by 0.01 e in the median, and by about 0.3 e at most, in perchlorates, where our DFT code's match a calculation with all the electrons."}, "notes": ["A Bader charge is not an oxidation state: in a salt it's usually smaller, and in an alloy it also counts how the atoms share the space.", "Our own script averages the atoms' charges, and gives any maximum of the density on a bond between two like atoms of a non-metal or metalloid to those atoms.", "Electrons between the atoms, as in an electride, count as an atom's unless the density has a maximum there."], "structure": {"cell": {"a": 4.682, "c": 3.33}, "sites": [["Y", "1a", 0, 0, 0], ["Sc", "1c", 0.5, 0.5, 0], ["Rh", "2e", 0, 0.5, 0.5]], "relaxed_in": "r²SCAN", "starting_structure": "a calculated one from the Alexandria database"}, "values": {"mean_charges_e": {"Y": 1.59, "Sc": 1.58, "Rh": -1.59}, "mean_basin_volumes_Å3": {"Y": 13.7, "Sc": 10.8, "Rh": 24.2}}, "ground_state": {"method": "r²SCAN", "program": "our DFT code", "energy_above_hull_meV_per_atom": 45, "magnetic_order": "none"}, "run_times": {"this_property": ["Our DFT code, r²SCAN single point with Bader charges (4 atoms, 2,744 k-points): 27 s on 4 vCPUs (Intel Xeon)."]}}